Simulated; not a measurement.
{"material": "amorphous SiO₂/largely crystalline HfO₂ with an oxide layer of 75% Ta and 25% Ca", "family": "dipole layers between amorphous silica and largely crystalline hafnia", "design": {"dopant": "Ca", "codopant": "Ta", "share": 75}, "added_cations_1e14_per_cm2": {"Ca": 1.81, "Ta": 5.44}, "method": "Learned potentials made this structure. NEP89 quenched the two films, and PET-MAD relaxed them, and then, with every mass set to 25 u, melted the middle of the stack at 5000 K, held it at 3200 K for 4.5 ps, cooled it to 1400 K in 9 ps and then to 100 K, and relaxed it. r²SCAN at 500 eV (PAW, Γ point, dipole correction) then relaxed it for up to 12 steps, towards 0.12 eV/Å. Atoms tagged 0 stayed where the potentials put them, and those tagged 2 moved as one body. The undoped stacks' and crystalline oxides' values were calculated beforehand in the DFT code, with the same PAW files. A threshold shift is the vacuum step of a blank, which is the same stack with a layer of HfO₂, less this stack's.", "check_against_measurements": "This method missed its check: for six elements, differences between mean shifts were 0.32 V off, where 0.25 was allowed and predicting no change gives 0.44. That supports a large change's direction, and not its size. The other quantities are unchecked. No measured shift was compared for Ca.", "limits": "There is no silicon channel, gate metal or fixed charge, and the layer was put at the interface by hand. The potentials have no explicit long-range electrostatics. PET-MAD's energies favour large dipoles more than r²SCAN's do, so it probably exaggerates differences between layers. The slab's free faces can set its gap. The melt's height is fixed by an assumed volume for each oxide, which the added thickness mostly repeats.", "note": "This is one small glass. Its step scatters from glass to glass by 0.6 to 1.2 V, depending on the layer, so only the mean of many is a prediction. A state's shares are as the DFT code divides it among the atoms, and another division would give other shares.", "zero_of_the_shifts": "The blank only adds HfO₂ to HfO₂, which should shift nothing, yet its vacuum step lies 0.26 ± 0.05 V from that of the stack with no layer, for an unknown cause. So the zero of these shifts is unsure by about that much, and those from the blank were mostly more negative than the measured ones.", "threshold_shift_of_all_cells_V": {"mean": -0.268, "standard_error": 0.07, "cells": 128, "mean_from_the_stack_with_no_layer": -0.003}, "r2SCAN": {"vacuum_step_hafnia_less_silica_eV": -3.215, "slab_gap_eV": 2.929, "highest_filled_state_shares": {"O": 0.93, "Si": 0.04, "Hf": 0.0, "Ta": 0.0, "Ca": 0.03}, "lowest_empty_state_shares": {"O": 0.41, "Si": 0.0, "Hf": 0.57, "Ta": 0.02, "Ca": 0.0}, "threshold_shift_V": 1.27, "largest_force_left_eV_per_angstrom": 0.105, "dopants": {"Ca": {"effective_coordination_number": 4.95, "oxygen_bond_angstrom": 2.407, "share_of_its_oxygens_on_Si": 0.83, "share_of_its_oxygens_on_Hf": 0.33}, "Ta": {"effective_coordination_number": 5.0, "oxygen_bond_angstrom": 1.95, "share_of_its_oxygens_on_Si": 0.36, "share_of_its_oxygens_on_Hf": 0.5}}, "Si_O_Si_bridges": 39, "oxygens_on_one_Si": 19, "O_O_bonds": 0}, "structure_from_the_learned_potentials": {"cell_angstrom": [10.5, 10.5, 30.0], "elements": "O O O O O Si Si O Si Si Si Si O O O O O O Si O O O Si O Si Si O Si Si O O O O O O Si O O O O Si O O O O Si Si Si O O O Si Si Si O O O O O O O Si O O O Si O O Si Si O O Hf Hf O Hf Hf O Hf O O O O O Hf O O O O Hf O O Hf Hf Hf Hf Hf O Hf O O Hf Hf O O O O O O O O Hf O O Hf O Hf O O O O O Hf O O Hf O O O O O Hf O O O O Hf O Hf O O O Hf O O O Ta O Ca O O O O O O Ca O Ta O Ta O O Ta O Ta O Ta O O", "tags": "1110001010101101001111000100110001011100111010110101001111011100011100002121211222111211111221211111222121112222222222212111111221222111211212221111111111111111111111111", "positions_angstrom": [[7.098, 0.673, 9.631], [0.998, 7.927, 9.704], [8.406, 2.138, 11.126], [3.056, 2.138, 5.511], [9.836, 2.84, 7.804], [6.588, 8.017, 8.76], [6.717, 4.122, 12.793], [6.633, 6.939, 7.556], [2.591, 8.232, 9.484], [5.746, 5.693, 7.068], [2.706, 2.44, 17.547], [9.728, 3.36, 6.249], [9.325, 10.256, 10.718], [0.846, 10.424, 14.368], [7.892, 8.933, 8.606], [2.059, 2.057, 14.247], [4.562, 0.267, 6.678], [6.863, 2.815, 7.744], [7.716, 6.677, 11.13], [9.805, 2.216, 14.704], [7.856, 7.776, 12.299], [6.536, 7.235, 10.164], [1.737, 2.535, 6.345], [1.404, 1.349, 7.421], [3.181, 6.99, 6.924], [0.203, 6.541, 10.068], [0.522, 5.616, 8.753], [4.098, 9.515, 7.545], [9.763, 1.285, 11.102], [3.739, 9.548, 13.286], [2.936, 9.624, 8.696], [5.341, 8.984, 8.434], [10.031, 4.957, 6.374], [0.242, 1.576, 12.366], [1.696, 6.51, 6.523], [0.544, 1.452, 13.973], [3.209, 8.458, 10.94], [0.758, 5.878, 11.449], [3.284, 7.019, 8.558], [5.412, 4.876, 8.43], [3.951, 5.316, 12.452], [0.382, 1.817, 9.958], [4.228, 2.512, 16.993], [1.871, 3.975, 7.113], [7.273, 2.249, 16.884], [6.883, 3.196, 6.149], [9.293, 3.765, 14.482], [3.37, 8.258, 17.318], [3.531, 8.483, 6.422], [2.623, 5.004, 13.413], [0.426, 2.668, 5.389], [3.319, 8.158, 12.511], [5.512, 3.273, 8.544], [0.095, 1.511, 8.376], [9.094, 6.656, 10.251], [5.357, 4.839, 16.099], [7.76, 4.009, 14.047], [7.306, 5.217, 11.728], [6.562, 4.777, 6.02], [5.911, 0.382, 11.738], [6.419, 2.622, 12.348], [8.381, 10.279, 9.333], [9.449, 0.382, 8.278], [4.343, 6.039, 6.344], [8.344, 2.953, 5.541], [6.705, 1.711, 10.923], [5.699, 2.702, 10.028], [4.331, 6.9, 12.591], [0.892, 5.282, 7.214], [4.426, 1.811, 6.302], [4.299, 2.592, 7.725], [5.72, 2.302, 5.454], [7.389, 1.815, 24.181], [1.299, 0.227, 18.906], [2.136, 0.671, 24.6], [8.743, 1.811, 18.126], [3.888, 1.822, 24.181], [9.906, 3.481, 18.294], [5.922, 3.546, 17.519], [2.133, 5.925, 24.608], [0.385, 3.075, 22.602], [9.136, 8.365, 24.55], [2.225, 4.244, 20.903], [2.14, 9.823, 20.864], [7.424, 8.502, 20.371], [5.64, 0.671, 24.604], [0.833, 5.324, 19.041], [2.578, 6.861, 17.624], [7.906, 0.805, 19.661], [6.964, 2.09, 20.779], [6.039, 8.603, 14.105], [0.383, 5.6, 22.794], [3.883, 7.075, 24.178], [6.198, 6.549, 16.569], [9.136, 9.733, 23.072], [3.985, 3.105, 20.493], [7.51, 5.296, 20.025], [5.804, 4.128, 21.035], [0.327, 3.546, 20.156], [4.25, 4.349, 18.937], [9.133, 5.923, 24.611], [0.385, 1.818, 24.181], [5.637, 9.736, 23.075], [1.917, 3.783, 17.062], [5.635, 5.927, 24.608], [8.99, 6.814, 20.204], [7.262, 3.264, 19.207], [2.138, 7.212, 20.677], [7.388, 0.35, 22.783], [5.635, 3.113, 24.555], [9.137, 3.11, 24.564], [2.135, 9.739, 23.072], [2.132, 8.366, 24.544], [0.385, 8.326, 22.591], [7.386, 7.072, 24.18], [0.385, 0.353, 22.786], [9.135, 4.482, 23.089], [7.395, 3.073, 22.602], [5.632, 8.367, 24.55], [5.519, 9.36, 20.877], [3.886, 8.327, 22.592], [5.162, 1.531, 20.482], [2.825, 5.811, 19.292], [9.218, 9.29, 21.006], [7.826, 8.588, 18.327], [2.785, 0.066, 14.874], [2.634, 2.144, 19.184], [7.39, 8.322, 22.594], [3.885, 5.599, 22.795], [3.225, 9.311, 18.645], [3.889, 0.353, 22.788], [5.636, 4.487, 23.086], [2.138, 3.112, 24.556], [5.226, 4.633, 13.303], [9.108, 4.215, 20.96], [6.49, 6.824, 20.553], [0.384, 7.074, 24.178], [4.33, 7.146, 19.589], [0.148, 7.825, 20.574], [9.134, 0.666, 24.602], [0.479, 8.794, 18.848], [7.388, 5.599, 22.794], [2.133, 4.486, 23.085], [3.888, 3.075, 22.599], [3.585, 4.61, 11.092], [10.339, 4.437, 13.437], [3.726, 8.626, 20.465], [9.948, 0.179, 17.701], [3.726, 3.561, 14.861], [7.536, 6.946, 15.262], [1.091, 5.827, 15.459], [1.928, 7.707, 13.194], [9.812, 7.284, 13.818], [4.922, 7.958, 16.997], [9.061, 9.046, 15.694], [1.624, 3.722, 11.49], [2.033, 1.024, 17.071], [8.04, 8.376, 14.091], [6.953, 5.468, 18.075], [5.832, 10.4, 13.53], [4.703, 0.958, 14.646], [7.722, 10.326, 13.807], [0.31, 5.145, 17.029], [9.425, 4.418, 15.974], [0.777, 6.223, 13.561], [9.933, 6.848, 17.325], [9.45, 8.714, 17.437], [0.189, 1.569, 19.863], [2.709, 9.044, 16.1]]}, "structure_after_r2SCAN": {"cell_angstrom": [10.5, 10.5, 30.0], "elements": "O O O O O Si Si O Si Si Si Si O O O O O O Si O O O Si O Si Si O Si Si O O O O O O Si O O O O Si O O O O Si Si Si O O O Si Si Si O O O O O O O Si O O O Si O O Si Si O O Hf Hf O Hf Hf O Hf O O O O O Hf O O O O Hf O O Hf Hf Hf Hf Hf O Hf O O Hf Hf O O O O O O O O Hf O O Hf O Hf O O O O O Hf O O Hf O O O O O Hf O O O O Hf O Hf O O O Hf O O O Ta O Ca O O O O O O Ca O Ta O Ta O O Ta O Ta O Ta O O", "tags": "1110001010101101001111000100110001011100111010110101001111011100011100002121211222111211111221211111222121112222222222212111111221222111211212221111111111111111111111111", "positions_angstrom": [[7.11, 0.675, 9.62], [1.014, 7.946, 9.709], [8.43, 2.149, 11.103], [3.056, 2.138, 5.511], [9.836, 2.84, 7.804], [6.588, 8.017, 8.76], [6.793, 4.112, 12.774], [6.633, 6.939, 7.556], [2.606, 8.234, 9.477], [5.746, 5.693, 7.068], [2.862, 2.485, 17.52], [9.728, 3.36, 6.249], [9.327, 10.252, 10.722], [0.907, 10.452, 14.39], [7.892, 8.933, 8.606], [2.135, 2.068, 14.182], [4.562, 0.267, 6.678], [6.863, 2.815, 7.744], [7.747, 6.663, 11.109], [9.899, 2.255, 14.722], [7.893, 7.741, 12.3], [6.556, 7.234, 10.17], [1.737, 2.535, 6.345], [1.404, 1.349, 7.421], [3.181, 6.99, 6.924], [0.229, 6.556, 10.053], [0.522, 5.616, 8.753], [4.098, 9.515, 7.545], [9.776, 1.281, 11.095], [3.839, 9.572, 13.258], [2.936, 9.624, 8.696], [5.341, 8.984, 8.434], [10.031, 4.957, 6.374], [0.246, 1.564, 12.366], [1.696, 6.51, 6.523], [0.607, 1.473, 13.956], [3.256, 8.457, 10.921], [0.821, 5.906, 11.434], [3.284, 7.019, 8.558], [5.412, 4.876, 8.43], [4.034, 5.349, 12.42], [0.393, 1.814, 9.957], [4.389, 2.554, 16.986], [1.871, 3.975, 7.113], [7.42, 2.281, 16.83], [6.883, 3.196, 6.149], [9.385, 3.799, 14.471], [3.515, 8.291, 17.277], [3.531, 8.483, 6.422], [2.714, 5.035, 13.384], [0.426, 2.668, 5.389], [3.413, 8.179, 12.485], [5.512, 3.273, 8.544], [0.095, 1.511, 8.376], [9.127, 6.663, 10.247], [5.506, 4.866, 16.051], [7.848, 4.015, 14.025], [7.373, 5.188, 11.691], [6.562, 4.777, 6.02], [5.939, 0.378, 11.716], [6.468, 2.599, 12.372], [8.387, 10.276, 9.327], [9.449, 0.382, 8.278], [4.343, 6.039, 6.344], [8.344, 2.953, 5.541], [6.734, 1.716, 10.902], [5.72, 2.715, 10.038], [4.43, 6.928, 12.579], [0.892, 5.282, 7.214], [4.426, 1.811, 6.302], [4.299, 2.592, 7.725], [5.72, 2.302, 5.454], [7.575, 1.837, 24.158], [1.451, 0.263, 18.86], [2.322, 0.693, 24.577], [8.878, 1.851, 18.068], [4.074, 1.844, 24.157], [10.065, 3.494, 18.276], [6.078, 3.587, 17.47], [2.319, 5.947, 24.585], [0.571, 3.097, 22.579], [9.322, 8.386, 24.527], [2.412, 4.28, 20.889], [2.314, 9.847, 20.848], [7.603, 8.531, 20.341], [5.826, 0.693, 24.581], [1.002, 5.345, 19.013], [2.734, 6.89, 17.601], [8.075, 0.838, 19.626], [7.148, 2.13, 20.739], [6.138, 8.669, 14.109], [0.569, 5.622, 22.77], [4.069, 7.097, 24.155], [6.34, 6.574, 16.528], [9.322, 9.754, 23.048], [4.164, 3.141, 20.461], [7.695, 5.328, 19.97], [5.992, 4.161, 21.006], [0.506, 3.566, 20.115], [4.436, 4.386, 18.916], [9.319, 5.945, 24.588], [0.571, 1.84, 24.158], [5.823, 9.758, 23.052], [2.069, 3.82, 17.028], [5.821, 5.949, 24.584], [9.18, 6.838, 20.186], [7.438, 3.287, 19.156], [2.309, 7.251, 20.643], [7.574, 0.372, 22.76], [5.821, 3.135, 24.532], [9.322, 3.132, 24.54], [2.321, 9.76, 23.049], [2.318, 8.388, 24.521], [0.571, 8.348, 22.568], [7.572, 7.094, 24.157], [0.571, 0.375, 22.762], [9.321, 4.504, 23.066], [7.581, 3.094, 22.579], [5.818, 8.389, 24.527], [5.7, 9.379, 20.856], [4.072, 8.349, 22.569], [5.345, 1.572, 20.456], [2.99, 5.843, 19.257], [9.402, 9.322, 20.985], [7.993, 8.635, 18.312], [2.862, 0.078, 14.82], [2.799, 2.197, 19.157], [7.576, 8.344, 22.571], [4.071, 5.621, 22.772], [3.396, 9.332, 18.616], [4.075, 0.375, 22.765], [5.822, 4.509, 23.062], [2.323, 3.134, 24.532], [5.304, 4.647, 13.264], [9.282, 4.223, 20.933], [6.68, 6.848, 20.508], [0.57, 7.096, 24.154], [4.502, 7.165, 19.565], [0.324, 7.867, 20.54], [9.32, 0.688, 24.578], [0.646, 8.837, 18.823], [7.574, 5.621, 22.771], [2.319, 4.507, 23.061], [4.073, 3.097, 22.575], [3.654, 4.661, 11.056], [10.426, 4.467, 13.424], [3.897, 8.65, 20.426], [10.113, 0.226, 17.667], [3.837, 3.555, 14.799], [7.661, 6.97, 15.219], [1.202, 5.854, 15.426], [2.029, 7.741, 13.193], [9.917, 7.334, 13.771], [5.062, 7.984, 16.955], [9.154, 9.081, 15.678], [1.703, 3.75, 11.418], [2.193, 1.067, 17.042], [8.127, 8.421, 14.047], [7.11, 5.505, 18.035], [5.914, 10.464, 13.516], [4.757, 1.009, 14.635], [7.821, 10.372, 13.76], [0.446, 5.184, 16.985], [9.531, 4.46, 15.966], [0.867, 6.257, 13.509], [10.093, 6.896, 17.313], [9.605, 8.76, 17.4], [0.377, 1.59, 19.862], [2.818, 9.077, 16.08]]}, "run_times": ["melt and quench of 2 cells with the learned potential PET-MAD, 64 runs (169 atoms): 2,121 to 4,996 s each on 4 vCPUs (AMD EPYC, Intel Xeon).", "r²SCAN relaxation, 128 runs (169 atoms): 104 to 1,045 s each on 16 vCPUs (AMD EPYC, Intel Xeon).", "HSE06 single point, 4 runs (169 atoms): 406 to 755 s each on 16 vCPUs (AMD EPYC)."]}